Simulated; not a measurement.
{"formula": "Pd5Pt", "space_group": "Cmmm", "property": "magnetocrystalline anisotropy and orbital moments", "method": {"name": "r²SCAN with spin–orbit coupling, in the projected form, by second variation, summed by tetrahedra", "program": "dft", "known_error": "On 20 ferromagnetic metals in our tests, given their measured structures and orders, it had the measured easy direction for 16 and the anisotropy constant within a factor of two for 10, but another order can reverse its sign. r²SCAN has no unique form for spins that can tilt. On 60 random magnets with small cells, in the DFT code but with smearing, older PAW data and coarser k-meshes, the spin–orbit part in its multicollinear form, which we trust less, differed from the projected form's by a median of 21%, and had the other sign for 6. In the projected form, second variation came within 10% of self-consistent runs for 56 of the 58 of those that had both."}, "notes": ["The anisotropy is for 0 K, and includes the dipolar energy. We haven't tested the orbital moments against measurements.", "An element's sites are numbered as they come in the structure.", "The remaining notes are on the crystal's structure and ground state.", "The magnetic orders were compared without spin–orbit coupling, which is strong on Pt, and can change which is lowest."], "caution": "Some of these results are doubtful; see the notes after them.", "values": {"anisotropy_constant_MJ_per_m3": 0.015, "anisotropy_energy_meV_per_magnetic_atom": 0.0014, "easy_axis": "a", "hard_axis": "c", "direction_is_clear_of_the_k_point_error": false, "spin_magnetisation_T": 0.33, "orbital_moments_μB": {"spins along a": {"Pd1": 0.021, "Pd2": 0.02, "Pd3": 0.045, "Pt": 0.222}, "spins along b": {"Pd1": -0.002, "Pd2": 0.039, "Pd3": 0.049, "Pt": 0.185}}}, "structure": {"cell": {"a": 3.908, "b": 11.779, "c": 3.912}, "sites": [["Pd", "2a", 0, 0, 0], ["Pd", "4i", 0, 0.3339, 0], ["Pd", "4j", 0, 0.1669, 0.5], ["Pt", "2c", 0.5, 0, 0.5]], "relaxed_in": "r²SCAN", "starting_structure": "a calculated one from the Alexandria database"}, "ground_state": {"method": "r²SCAN", "program": "dft", "energy_above_hull_meV_per_atom": 4, "magnetic_order": "ferromagnetic"}, "notes_on_the_results": {"notes": ["Spin–orbit coupling is added to the collinear state by second variation. In r²SCAN the spin moments within atomic spheres are Pd1 0.38, Pd2 0.46, Pd3 0.44, Pt 0.51 μB. The magnetic atoms are taken to be those of Pd1, Pd2, Pd3 and Pt.", "The easiest direction comes out as a. Spins along b cost 0.0014 meV per magnetic atom more, and along c, the hardest, 0.0299. The barrier between the first two is K = 0.015 MJ/m³, to within about 0.188 from the k-points and how they are summed. K is too near its error, so which direction is easier isn't settled.", "In meV per magnetic atom, the energy along b less that along a is made of −0.0338 from spin–orbit coupling in second variation with smearing, +0.0352 from removing the smearing and +0.0000 from the dipolar fields between the atoms (without a sample's shape). Half the change in each element's spin–orbit energy is Pd +0.0735, Pt −0.1377. That splits what two elements cause together equally between them, and would add up to the first part if second order were exact. Here the shares add up to −0.0642, which is far from it, so they are at best a rough guide to which element causes the anisotropy.", "Orbital moments are means over a site's atoms, projected on orthogonalised (Löwdin) atomic orbitals, in second variation, and positive where parallel to the atom's spin.", "The anisotropy field 2|K|/M would be 0.110 T and the hardness 0.41, but no field, magnetic hardness or energy product is given as a value, since K's sign isn't settled.", "The elements' parts nearly cancel, so second variation may be far off a self-consistent result.", "The dipolar part is summed over the spin density of the run without spin–orbit coupling. It leaves out each atom's field on itself, taking an atom to be all the points that lie nearest to it.", "In its projected form, r²SCAN sees the spin density only along the direction that is being tested, so a tilt of the spins away from that direction has no exchange field.", "By the DFT code's own check, second variation's spin–orbit part may be off even in sign, through terms of higher order in the coupling or too coarse a k-mesh.", "The finest k-mesh has 15,552 points. The directions' energies are summed on it by tetrahedra, which have no smearing but converge more slowly with the k-mesh. The density, the spin and orbital moments and the elements' shares have a Gaussian smearing of 0.1 eV. The PAW data and the cutoff, of 627 eV, are the defaults of the DFT code.", "The remaining notes are on the crystal's structure and ground state.", "DFT often gives a metal weak moments that the real one lacks, so this one's may not be real."]}, "run_times": {"this_property": ["r²SCAN single point (6 atoms, 576 k-points, spin-polarised): 77 s on 4 vCPUs (Intel Xeon).", "NumPy and SciPy, dipolar sum over the spin density: 7 s on 4 vCPUs (Intel Xeon).", "r²SCAN single point with force-theorem magnetic anisotropy, continued from the converged state, 2 runs (6 atoms, 576 k-points, spin-polarised): 9.5 min (4,608-point k-mesh for the non-self-consistent bands) and 19 min (15,552-point k-mesh for the non-self-consistent bands) on 4 vCPUs (Intel Xeon).", "Together these used 2.0 vCPU-hours."]}}